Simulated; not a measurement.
{"title": "Diffusion of Li through RhAl, by Al vacancies", "series": ["Guests in RhAl, on the Al site", "Li in intermetallic compounds, on a host atom's site"], "method": "Plane-wave PAW DFT in our DFT code, in a neutral periodic cell of the ideal crystal, of fixed size, at 0 K, with no zero-point energy or spin–orbit coupling. The learned potential PET-OMat-S 1.0 proposed starting structures, and gives none of the values. r²SCAN relaxed them with quicker settings: a 2×2×2 k-mesh, a smearing of 0.2 eV, coarser grids, larger cores for a host's late metals, and plane waves that fade out around 390 eV. r²SCAN's energies are single points at those structures, on a 8×8×8 mesh (interpolated from a coarser one) with that cutoff at 450 eV and a search for lower electronic and magnetic states, and are extrapolated from a smearing of 0.1 eV to none. PBEsol, RPBE and optB86b-vdW gave single points on the coarse mesh, with spin only where r²SCAN has moments and with those structures stretched to each one's own lattice, and take r²SCAN's correction for the mesh.", "search": "The potential found 11 forms and tried 75 paths between them. r²SCAN then made 10 relaxations, screened the saddles that could matter by single points, and made 2 climbing-image elastic bands, from bent starts. No saddle's vibrations were calculated. The search allows one vacancy, within 5.4 Å of the guest, and at most one host atom on a wrong site, so it leaves out clusters of vacancies. This is diffusion through the perfect lattice, while in a real film grain boundaries are often much faster.", "definitions": "The migration barrier is the highest saddle of the lowest path found on which the guest can travel without end, over the defect's lowest form. The pair has to travel as a whole, so the vacancy must also get round the guest, or leave it and come back. A binding energy is positive where the two attract. The activation energies are the highest saddle over the lone guest on its site, with and without the cost of making the vacancy, and hold at low temperature while few guests are paired. But where a vacancy costs less than the binding energy, most guests on these sites are paired in equilibrium, so the one with equilibrium vacancies counts from the pair, and equals the migration barrier. Clusters aren't allowed for. A guest that prefers another sort of site has to pay that difference too. A removed host atom goes to a reservoir at either of two limits. Each is where the host meets that pure element (face-centred cubic Rh; face-centred cubic Al) or, if that comes first, where the other element's vacancies cost nothing. Each method has its own limits, which are named as in r²SCAN. These are outer bounds, which ignore antisites, the host's other compounds and any that the guest would form. A relaxation volume is by how much the defect would swell a free crystal, and directions are on the conventional cell's three axes.", "known_errors": "Against measurements, the main method's activation energies with equilibrium vacancies, taken at a pure element's chemical potential or midway between the two and not at these records' narrower limits, were 51% off on average (2.25 eV, and at worst 101% too high, for Mo in MoSi₂) for 10 cases in TiC, ZrC, NbC, NiAl, MoSi₂, TiSi₂, CoSi₂ and TiN, and 9 were too high. That misses our mark for the values. The other functionals erred alike. The cell's size and the search's limits explain a part. The rest, which wasn't tested, is probably that real samples are off stoichiometry, and diffuse by clusters of defects or along boundaries. So diffusion in a real film may be many decades faster. The barrier wasn't checked apart from the other terms. In tests, a final mesh 1.6 times as dense moved 9 barriers by 0.01 eV on average (0.4% of their size, and 0.03 eV at most), and 21 vacancies' formation energies by 0.03 eV on average (1.4% of their size, and 0.13 eV at most). Cells of twice the size moved 14 barriers by 0.09 eV on average (3.0% of their size, and 0.39 eV at most), and 12 vacancies' formation energies by 0.07 eV on average (2.3% of their size, and 0.29 eV at most). VASP in our DFT code's place moved 7 barriers by 0.01 eV on average (0.3% of their size, and 0.02 eV at most), and 4 vacancies' formation energies by 0.01 eV on average (0.3% of their size, and 0.02 eV at most). The search can miss a lower path or form. Of 53 routes that a test searched again, twice as hard and with other potentials, 4 ended with a saddle or a resting form over 0.1 eV lower, and 2 with one that much higher, by up to 23% of the barrier. Binding energies are less sure in proportion. The denser mesh moved 7 of them by 0.03 eV on average (9% of their size, and 0.06 eV at most), and the larger cells moved 10 by 0.04 eV (10%, and 0.14 eV at most).", "doubts": ["Some of these results are doubtful; see the notes after them."], "host": {"name": "RhAl", "structure": "CsCl type", "space_group": "Pm-3m (221)", "r²SCAN lattice constants, Å": [2.979, 2.979, 2.979], "r²SCAN bulk modulus, GPa": 213, "supercell": "108 sites, at least 12.64 Å from their images", "formation energy, eV per atom": {"r²SCAN": -1.16, "PBEsol": -1.09, "RPBE": -1.06, "optB86b-vdW": -1.07}, "r²SCAN mean Bader charges, e": {"Rh": -2.15, "Al": 2.15}, "r²SCAN chemical potentials, in eV from the pure elements'": {"Rh-rich (where Al vacancies cost nothing)": {"Rh": -0.2, "Al": -2.13}, "Al-rich (where Rh vacancies cost nothing)": {"Rh": -1.98, "Al": -0.34}}}, "values": {"migration barrier, eV": {"r²SCAN": 2.28, "PBEsol": 2.22, "RPBE": 2.01, "optB86b-vdW": 2.07}, "vacancy's formation energy, eV": {"against pure Al": {"r²SCAN": 2.13, "PBEsol": 2.22, "RPBE": 1.89, "optB86b-vdW": 2.02}, "Rh-rich (where Al vacancies cost nothing)": {"r²SCAN": 0.0, "PBEsol": 0.05, "RPBE": 0.0, "optB86b-vdW": 0.0}, "Al-rich (where Rh vacancies cost nothing)": {"r²SCAN": 1.78, "PBEsol": 1.98, "RPBE": 1.59, "optB86b-vdW": 1.73}}, "activation energy with equilibrium vacancies, eV": {"Rh-rich (where Al vacancies cost nothing)": {"r²SCAN": 2.49, "PBEsol": 2.46, "RPBE": 2.2, "optB86b-vdW": 2.26}, "Al-rich (where Rh vacancies cost nothing)": {"r²SCAN": 4.27, "PBEsol": 4.4, "RPBE": 3.79, "optB86b-vdW": 3.99}}, "binding energy of the lowest pair, eV": {"r²SCAN": -0.21, "PBEsol": -0.19, "RPBE": -0.18, "optB86b-vdW": -0.18}, "activation energy at a fixed concentration of vacancies, eV": {"r²SCAN": 2.49, "PBEsol": 2.41, "RPBE": 2.2, "optB86b-vdW": 2.26}, "r²SCAN binding energy of a pair 5.16 Å apart, partly with the quicker settings, eV": -0.22, "the path's highest hop that moves the guest": {"in which": "the guest moves 2.92 Å", "its top over the lowest pair, eV": {"r²SCAN": 1.71, "PBEsol": 1.74, "RPBE": 1.59, "optB86b-vdW": 1.68}}, "directions": "That barrier is for travel in all three dimensions.", "agreement": "r²SCAN, PBEsol, RPBE and optB86b-vdW put the migration barrier from 2.01 to 2.28 eV, a spread of 12% of r²SCAN's value."}, "rates": {"about": "Each is log₁₀ of a rate in s⁻¹, as ν exp(−E/kT) with that functional's energy. ν is 7 THz, the frequency in a sine-shaped well of the limiting hop's r²SCAN height, length and mass. That leaves out the entropy and the number of equivalent hops, which can add two or more decades, and an error of 0.1 eV is 0.75 decades at 400 °C.", "one pair's passages over the highest saddle": {"100 °C": {"r²SCAN": -17.9, "PBEsol": -17.1, "RPBE": -14.4, "optB86b-vdW": -15.1}, "400 °C": {"r²SCAN": -4.2, "PBEsol": -3.8, "RPBE": -2.2, "optB86b-vdW": -2.7}, "800 °C": {"r²SCAN": 2.1, "PBEsol": 2.4, "RPBE": 3.4, "optB86b-vdW": 3.1}}}, "the lowest form, in r²SCAN": {"form": "The guest is on a site of Al, 0.01 Å from its centre. Empty site: Al (4.2 Å from the guest).", "guest's nearest atoms' distances, Å": {"Rh": [2.6, 2.6, 2.61, 2.61, 2.61, 2.61, 2.61, 2.61], "Al": [2.92, 2.92, 2.93, 2.93, 2.94, 2.94]}, "guest's Bader charge, e": 0.84, "guest's Bader volume, Å³": 2.8, "guest's moment, μB": 0.0, "relaxation volume, Å³": -8.6, "atoms around the guest (x y z from it, Å)": "Rh 1.50 -1.50 1.50; Rh 1.50 1.50 1.50; Rh -1.52 -1.50 1.50; Rh -1.52 1.50 1.50; Rh 1.50 -1.50 -1.52; Rh 1.50 1.50 -1.52; Rh -1.51 -1.51 -1.51; Rh -1.51 1.51 -1.51; Al 0.01 -2.92 0.01; Al 0.01 2.92 0.01; Al 0.05 0.00 2.93; Al 2.93 0.00 0.05; Al -2.94 0.00 -0.01; Al -0.01 0.00 -2.94"}, "the highest saddle, in r²SCAN": {"on a hop in which": "an atom of Al moves 2.86 Å", "that atom's nearest atoms' distances, Å": {"Rh": [2.28, 2.28, 2.3, 2.31]}, "guest's nearest atoms' distances, Å": {"Rh": [2.59, 2.6, 2.61, 2.61, 2.63, 2.63, 2.63, 2.63], "Al": [2.92, 2.93, 2.96, 2.97, 2.97, 3.29]}, "guest's Bader charge, e": 0.85, "guest's Bader volume, Å³": 2.9, "guest's moment, μB": 0.0, "relaxation volume, Å³": -1.4, "atoms around the guest (x y z from it, Å)": "Rh 1.50 -1.47 1.52; Rh 1.50 -1.47 -1.52; Rh -1.50 -1.35 1.66; Rh -1.50 -1.35 -1.66; Rh 1.51 1.54 1.50; Rh 1.51 1.54 -1.50; Rh -1.50 1.55 -1.51; Rh -1.50 1.55 1.51; Al 2.92 0.01 0.00; Al -2.93 -0.02 0.00; Al 0.00 2.96 0.00; Al 0.05 0.05 -2.97; Al 0.05 0.06 2.97; Al -1.52 -2.91 0.00"}, "path": {"about": "Energies here are r²SCAN's with the quicker settings, over form A, which is the lowest with the final ones. These hops can be repeated without end, and each round advances the guest by 1.72 Å along [1 1 -1] on average.", "forms": {"A": {"energy, eV": 0.0, "form": "The guest is on a site of Al, 0.01 Å from its centre. Empty site: Al (4.2 Å from the guest)."}, "B": {"energy, eV": 0.28, "form": "The guest is on a site of Al, 0.03 Å from its centre. Empty site: Al (2.9 Å from the guest)."}}, "hops": [{"from": "A", "to": "B", "in which": "an atom of Al moves 2.86 Å", "top, eV": 2.27}, {"from": "B", "to": "B", "in which": "the guest moves 2.92 Å", "top, eV": 1.7}, {"from": "B", "to": "A", "in which": "an atom of Al moves 2.86 Å", "top, eV": 2.27}]}, "notes_on_the_results": {"doubts": ["In r²SCAN the guest and a vacancy on the Al sites still repel by 0.22 eV when 5.16 Å apart. If that comes from the cell's size, that site's solution, binding and activation energies are off by up to as much."]}, "run_times": ["r²SCAN relaxation of the perfect supercell, in our DFT code (108 atoms): 87 s on 16 vCPUs (AMD EPYC).", "r²SCAN single points at the full cutoff, on the fine mesh with a search for lower electronic states, and on the coarse mesh, in our DFT code, 6 runs (107 to 108 atoms): 44 to 52 s each on one H100.", "single points in PBEsol, RPBE, optB86b-vdW, in our DFT code, 4 runs (107 to 108 atoms): 9 to 16 s each on one H100.", "relaxations of a reference crystal or molecule in each functional, in our DFT code, 8 runs (1 to 2 atoms): 5 to 16 s each on 8 vCPUs (AMD EPYC, Intel Xeon).", "a search for forms and paths with the learned potential PET-OMat-S 1.0, which only proposes structures (107 atoms): 793 s on 8 vCPUs (AMD EPYC).", "a stretch of the search for the lowest path, which is many r²SCAN relaxations and elastic bands, in our DFT code (107 atoms): 59 s on one H100.", "a search for single sites' forms with the learned potential PET-OMat-S 1.0, which only proposes structures, 2 runs (107 to 108 atoms): 49 to 154 s each on 4 vCPUs (AMD EPYC, Intel Xeon).", "r²SCAN relaxations of one site, in our DFT code, 2 runs (107 to 108 atoms): 50 to 57 s each on 8 vCPUs (AMD EPYC, AMD EPYC 9755)."]}